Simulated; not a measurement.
{"formula": "TiPd3Zn2", "space_group": "P4/mmm", "property": "orbital make-up of the electronic states", "method": {"name": "r²SCAN, with Löwdin's projections of the states", "program": "our DFT code", "known_error": "In our tests on 61 crystals, our DFT code and VASP agreed within 0.05 eV on a centre and 1 point on a share nine times in ten, but another choice of orbitals often changes a share by 10 to 60% of itself, and typically moves a centre by 0.1 eV, or by 0.3 for an early metal's d and 0.7 for a metal's p."}, "notes": ["Our DFT code projects the states on free atoms' orbitals, made orthogonal by Löwdin's method, and our own script averages over energy, so counts and shares are approximate.", "A shell's centre is the mean energy of the middle 80% of its filled states, over all its element's atoms, and its marks are the means around their 10% and 90% points. Its count includes its share of the bonds, so a formally empty shell has one too.", "In our tests against measurement (in arXiv:1505.05245 and arXiv:2007.11150), r²SCAN put the d states of Zn and Cd 1.6 to 3.2 eV too high.", "Energies are from the Fermi level, and states are counted down to −12 eV, or −17 for Ti 3d and Zn 3d. A shell may have gaps between its marks, so its centre is a mean and needn't be a level. Weight in a distant band can pull a mark far out, and the centre too.", "Densities of states are of both spins, and are converged to about 5%, except beside narrow peaks and in dips. Those at the Fermi level are averaged over about 0.1 eV, so beside a steep edge they take in its tail.", "The rest of the states lies in shells that aren't named, such as most elements' outer s, or in no orbital, as between the atoms. Most metals' empty p shells aren't projected on, so their neighbours' counts and shares take in part of that weight.", "The remaining notes are on the crystal's structure and ground state.", "r²SCAN can give a metal moments that are too large, or that the real one lacks, and can choose the wrong order."], "caution": "The crystal's structure or ground state is in some doubt; see the notes after the results.", "structure": {"cell": {"a": 2.879, "c": 10.441}, "sites": [["Ti", "1a", 0, 0, 0], ["Pd", "1d", 0.5, 0.5, 0.5], ["Pd", "2h", 0.5, 0.5, 0.1788], ["Zn", "2g", 0, 0, 0.34]], "relaxed_in": "r²SCAN", "starting_structure": "a calculated one from the Alexandria database"}, "values": {"filled_shells": {"Ti 3d": {"electrons_per_atom": 2.8, "centre_eV": -1.88, "lower_mark_eV": -4.5, "upper_mark_eV": -0.3}, "Pd 4d": {"electrons_per_atom": 9.4, "centre_eV": -3.55, "lower_mark_eV": -5.4, "upper_mark_eV": -2.1}, "Zn 3d": {"electrons_per_atom": 10.0, "centre_eV": -7.53, "lower_mark_eV": -7.9, "upper_mark_eV": -6.6}}, "states_at_the_fermi_level_per_eV_per_atom": 0.36, "mean_states_per_eV_per_atom_in_ranges_from_the_fermi_level": {"−1.5 to 0 eV": 0.42, "−0.3 to 0 eV": 0.37, "0 to 0.3 eV": 0.4, "0 to 1.5 eV": 0.57}, "shares_at_the_fermi_level_percent": {"Ti 3d": 48, "Pd 4d": 23, "the rest": 29}, "states_at_the_fermi_level_per_eV_per_atom_of_its_element": {"Ti 3d": 1.05, "Pd 4d": 0.17, "Zn 3d": 0.005}}, "ground_state": {"method": "r²SCAN", "program": "our DFT code", "energy_above_hull_meV_per_atom": 25, "magnetic_order": "ferromagnetic", "kind_of_order_is_decided_in_this_method": false}, "notes_on_the_results": {"notes": ["Within 1.5 eV of the Fermi level the density of states, per eV and atom and averaged over about 0.1 eV, is highest (0.68) at +0.95 eV. Within 1.5 eV of the Fermi level it is lowest (0.36) at −0.05 eV.", "The remaining notes are on the crystal's structure and ground state.", "The magnetic order is undecided, since the lowest states are too close to rank with confidence."]}, "run_times": {"this_property": ["Our DFT code, r²SCAN single point with density of states (6 atoms, 576 k-points, 3,703-point k-mesh for the density of states, spin-polarised): 38 s on 16 vCPUs (Intel Xeon)."]}}